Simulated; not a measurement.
{"formula": "BaPbMnSe3", "space_group": "Cmcm", "property": "orbital make-up of the electronic states", "method": {"name": "r²SCAN+rVV10, with Löwdin's projections of the states", "program": "our DFT code", "known_error": "In our tests on 61 crystals, our DFT code and VASP agreed within 0.05 eV on a centre and 1 point on a share nine times in ten, but another choice of orbitals often changes a share by 10 to 60% of itself, and typically moves a centre by 0.1 eV, or by 0.3 for an early metal's d and 0.7 for a metal's p."}, "notes": ["Our DFT code projects the states on free atoms' orbitals, made orthogonal by Löwdin's method, and our own script averages over energy, so counts and shares are approximate.", "A shell's centre is the mean energy of the middle 80% of its filled states, over all its element's atoms, and its marks are the means around their 10% and 90% points. Its count includes its share of the bonds, so a formally empty shell has one too.", "Energies are from the valence-band top, and states are counted down to −12 eV, or −17 for Ba 5p, Pb 6s, Pb 6p and Se 4p. A shell may have gaps between its marks, so its centre is a mean and needn't be a level. Weight in a distant band can pull a mark far out, and the centre too.", "The shares of the highest filled and the lowest empty state are means over any states that are degenerate with them. Those within 0.3 eV can differ, since a flatter band nearby can outweigh that state.", "The rest of the states lies in shells that aren't named, such as most elements' outer s, or in no orbital, as between the atoms. Most metals' empty p shells aren't projected on, so their neighbours' counts and shares take in part of that weight.", "The empty d shell of Ba is projected on for the shares, and not for the counts.", "The d shell of Ba is wide enough to take in part of the neighbours' states, so its weight in the filled states can be too high.", "These states are calculated without spin–orbit coupling, which would split Ba 5p, Pb 6p and Se 4p.", "The remaining notes are on the crystal's structure and ground state.", "Without spin–orbit coupling, the gap in r²SCAN+rVV10 of a compound of Pb, Bi or Po can be far wider than the real one, as it is in PbTe and Bi₂Te₃.", "With spin–orbit coupling a gap in r²SCAN+rVV10 is usually too narrow, so it needn't be nearer the real one than the gap without.", "r²SCAN+rVV10 can choose the wrong magnetic order, or give one to a crystal that really has none."], "caution": "The crystal's structure or ground state is in some doubt; see the notes after the results.", "structure": {"cell": {"a": 4.316, "b": 14.176, "c": 11.43}, "sites": [["Ba", "4c", 0, 0.2528, 0.25], ["Pb", "4a", 0, 0, 0], ["Mn", "4c", 0, 0.5337, 0.25], ["Se", "4c", 0, 0.9307, 0.25], ["Se", "8f", 0, 0.358, 0.5761]], "relaxed_in": "r²SCAN+rVV10", "starting_structure": "a calculated one from the Open Quantum Materials Database"}, "values": {"filled_shells": {"Ba 5p": {"electrons_per_atom": 6.0, "centre_eV": -13.03, "lower_mark_eV": -13.6, "upper_mark_eV": -12.1}, "Pb 6s": {"electrons_per_atom": 2.0, "centre_eV": -7.02, "lower_mark_eV": -9.4, "upper_mark_eV": -0.9}, "Pb 6p": {"electrons_per_atom": 1.7, "centre_eV": null, "lower_mark_eV": null, "upper_mark_eV": -1.8}, "Mn 3d": {"electrons_per_atom": 5.4, "centre_eV": -2.91, "lower_mark_eV": -3.9, "upper_mark_eV": -1.0}, "Se 4p": {"electrons_per_atom": 5.0, "centre_eV": -2.21, "lower_mark_eV": -4.2, "upper_mark_eV": -0.7}}, "shares_within_0.3_eV_of_the_valence_band_top_percent": {"Se 4p": 69, "Pb 6s": 16, "Ba 5d": 6, "Mn 3d": 5, "Pb 6p": 1, "the rest": 2}, "shares_within_0.3_eV_of_the_conduction_band_bottom_percent": {"Mn 3d": 38, "Pb 6p": 22, "Ba 5d": 20, "Se 4p": 6, "the rest": 14}, "shares_of_the_highest_filled_state_percent": {"Se 4p": 73, "Pb 6s": 18, "Mn 3d": 4, "Ba 5d": 3, "Pb 6p": 1, "the rest": 2}, "shares_of_the_lowest_empty_state_percent": {"Ba 5d": 42, "Mn 3d": 35, "Se 4p": 2, "Pb 6p": 1, "the rest": 19}}, "ground_state": {"method": "r²SCAN+rVV10", "program": "our DFT code", "energy_above_hull_meV_per_atom": 54, "magnetic_order": "antiferromagnetic"}, "notes_on_the_results": {"notes": ["Part of Pb 6p lies far down, among the s bands, which pull its lower mark down to −12.4 eV, and can pull its centre too, which comes out at −4.00 eV, so neither is given as a value.", "The highest energy at which Ba 5p holds most of the states is −12.49 eV, and the next band begins 0.20 eV above that.", "The remaining notes are on the crystal's structure and ground state.", "The ground state's band edges weren't searched for again with spin–orbit coupling, so its gap with that may be too wide."]}, "run_times": {"this_property": ["Our DFT code, r²SCAN+rVV10 single point with density of states, 2 runs (24 atoms, 36 k-points, 280-point k-mesh for the density of states, spin-polarised): 2.8 to 9.2 min each on 16 vCPUs (Intel Xeon).", "Of these, the runs added for the analysis of the shells (methods run: r²SCAN+rVV10) used 45 vCPU-minutes.", "Of these, the runs added for the analysis of the band edges (methods run: r²SCAN+rVV10) used 2.5 vCPU-hours.", "A calculation may also rest on runs that weren't added for it."]}}